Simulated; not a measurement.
{"formula": "BaPt2", "space_group": "Fd-3m", "property": "surface energy and work function", "of": {"face": "(1 1 1)", "termination": "half a plane of Pt, with Ba at 0.58 Å beneath it as cut"}, "method": {"name": "r²SCAN on a slab", "program": "dft", "known_error": "In our r²SCAN tests, work functions were 0.2 eV too low on average and up to 0.7 (37 faces of 16 crystals), and five elements' mean surface energies within 21% of measurement; compounds' are untested."}, "notes": ["Those differ slightly, which adds to the error of any difference between the runs, and can by itself fail a check.", "The surface stress is rough: in our test on one face of a metal, it went from 0.8 to 1.9 N/m with the mesh and the thickness.", "The cut leaves half of one plane on each side, and a face that ends in a whole plane can have very different values.", "The cut breaks 32.6 Ba–Pt (3.31 Å), 10.9 Ba–Ba (3.46 Å) and 10.9 Pt–Pt (2.82 Å) bonds per nm², for the two new faces together.", "The slab is bare and stoichiometric. A learned potential (PET-OMat) chose its cut and starting positions, from which r²SCAN relaxed it. A reconstruction may have been missed, and no other thickness was tried.", "The values leave out spin–orbit coupling."], "structure": {"origin_choice": 2, "cell": {"a": 7.99}, "sites": [["Ba", "8a", 0.125, 0.125, 0.125], ["Pt", "16d", 0.5, 0.5, 0.5]], "relaxed_in": "r²SCAN", "starting_structure": "a calculated one from the Materials Project", "slab": {"atoms": 36, "thickness_A": 13.8, "surface_cell": {"a": 5.65, "b": 9.79, "gamma": 90.0}}}, "values": {"surface_energy_J_per_m2": 0.9, "work_function_eV": 2.42, "tensile_surface_stress_averaged_over_directions_N_per_m": 2.7, "outer_atoms_move_out_from_slab_middle_A": {"Pt": -0.24}}, "ground_state": {"method": "r²SCAN", "program": "dft", "energy_above_hull_meV_per_atom": 0, "magnetic_order": "none"}, "notes_on_the_results": {"notes": ["Another cut of this face gives 0.97 J/m², as the mean of its two sides."]}, "run_times": {"this_property": ["The learned potential PET-OMat, first guess at the structure, which DFT may not use (6 atoms): 9 s on 4 vCPUs (Intel Xeon).", "The learned potential PET-OMat, screening and relaxations of candidate slabs, 3 runs (at most 112 atoms): from 42 s (1 face) to 3.2 min (7 faces) on 16 vCPUs (AMD EPYC), summing to 4.6 min.", "r²SCAN relaxation in a fixed cell (18 atoms, 49 k-points, cell with vacuum, 4 steps): 80 s on 16 vCPUs (Intel Xeon).", "r²SCAN single point, 8 runs: from 18 s (18 atoms, 100 k-points, cell with vacuum) to 65 s (30 atoms, 70 k-points, cell with vacuum) on 16 vCPUs (AMD EPYC), summing to 5.4 min.", "r²SCAN single point, 4 runs: from 39 s (6 atoms, 1,500 k-points) to 2.5 min (12 atoms, 900 k-points) on 4 vCPUs, summing to 5.2 min.", "r²SCAN single point (48 atoms, 50 k-points, cell with vacuum): 4 s on one H100 GPU.", "r²SCAN relaxation in a fixed cell, 6 runs (cell with vacuum): from 37 s (48 atoms, 25 k-points, 4 steps) to 83 s (48 atoms, 28 k-points, 5 steps) on 16 vCPUs (AMD EPYC), summing to 5.6 min.", "Together these used 4.9 vCPU-hours and 4 s of an H100.", "These runs were for 7 cuts of its faces together."]}}